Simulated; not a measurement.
{"series": "Permittivity and gap: Ruddlesden–Popper Sr₂TiO₄ with 4 M for Sr in 4 formula units, in the lowest arrangement found, stress-free", "what_changes": "M", "about": "These values are gathered from the members' own records, and the series may have further members that aren't given here. A pair of members is compared in the methods that have both. The methods disagree on it if two put it in opposite orders, each by more than any stated margin, and it's otherwise too close to tell if one is within that margin. Signs are counted likewise. A percentage is null where the mean size is within the margin. Agreement between methods doesn't show that they're right.", "quantities": [{"quantity": "1000 over the mean static permittivity", "methods_and_checks": ["DFT in VASP at 0 K, in small ordered cells, from structures that the learned potential PET-MAD proposed. Each functional has its own relaxations. A ferroelectric cell's permittivity is that of one frozen domain. So a dopant or strain that makes it more polar can lower it here, and yet raise it at room temperature, by bringing the Curie point nearer. No such permittivity has a check against measurements. Of the checks against measurements that bear on such cells, r²SCAN+rVV10 passed 2 and missed 3, as the members' records say. It missed the check of changes with doping and alloying. A doped cell is one arrangement in one shape of cell, either of which can decide the sign of a change."], "members": [{"member": "Ba", "note": "As the cell repeats, its added Ba atoms form endless sheets of sites under 4 Å apart.", "r²SCAN+rVV10": 8.5, "PBEsol": 7.2, "LDA": 12.8}, {"member": "Ca", "note": "As the cell repeats, its added Ca atoms form endless sheets of sites under 4 Å apart.", "r²SCAN+rVV10": 20.3, "PBEsol": 17.2, "LDA": 21.9}, {"member": "Pb", "note": "As the cell repeats, its added Pb atoms form endless sheets of sites under 4 Å apart.", "r²SCAN+rVV10": 28.8, "PBEsol": 26.7, "LDA": 27.6}], "agreement": {"margin": 0.4, "all methods": {"on_each_member's_sign": {"agree": 3, "disagree": 0}, "on_each_pair's_order": {"agree": 3, "disagree": 0}}, "PBEsol against r²SCAN+rVV10": {"on_each_member's_sign": {"agree": 3, "disagree": 0}, "on_each_pair's_order": {"agree": 3, "disagree": 0}, "mean_difference": -2.17, "mean_absolute_difference_as_percent_of_the_mean_size": 11.3, "mean_absolute_difference_in_changes_between_members_as_percent_of_their_mean_size": 8.9}, "LDA against r²SCAN+rVV10": {"on_each_member's_sign": {"agree": 3, "disagree": 0}, "on_each_pair's_order": {"agree": 3, "disagree": 0}, "mean_difference": 1.57, "mean_absolute_difference_as_percent_of_the_mean_size": 12.3, "mean_absolute_difference_in_changes_between_members_as_percent_of_their_mean_size": 27.1}}}, {"quantity": "the permittivity between fields of ±1 MV/cm along the most polarisable axis", "methods_and_checks": ["DFT in VASP at 0 K, in small ordered cells, from structures that the learned potential PET-MAD proposed. Each functional has its own relaxations. Of the checks against measurements that bear on such cells, r²SCAN+rVV10 passed none and missed 1, as the members' records say. A doped cell is one arrangement in one shape of cell, either of which can decide the sign of a change."], "members": [{"member": "Ba", "note": "As the cell repeats, its added Ba atoms form endless sheets of sites under 4 Å apart.", "r²SCAN+rVV10": 110.0, "PBEsol": 123.0, "LDA": 92.3}, {"member": "Ca", "note": "As the cell repeats, its added Ca atoms form endless sheets of sites under 4 Å apart.", "r²SCAN+rVV10": 62.3, "PBEsol": 73.3, "LDA": 58.0}, {"member": "Pb", "note": "As the cell repeats, its added Pb atoms form endless sheets of sites under 4 Å apart.", "r²SCAN+rVV10": 54.7, "PBEsol": 59.7, "LDA": 56.3}], "agreement": {"margin": 2.8, "all methods": {"on_each_member's_sign": {"agree": 3, "disagree": 0}, "on_each_pair's_order": {"agree": 2, "disagree": 0, "too_close_to_tell": 1}}, "PBEsol against r²SCAN+rVV10": {"on_each_member's_sign": {"agree": 3, "disagree": 0}, "on_each_pair's_order": {"agree": 3, "disagree": 0}, "mean_difference": 9.67, "mean_absolute_difference_as_percent_of_the_mean_size": 12.8, "mean_absolute_difference_in_changes_between_members_as_percent_of_their_mean_size": 14.5}, "LDA against r²SCAN+rVV10": {"on_each_member's_sign": {"agree": 3, "disagree": 0}, "on_each_pair's_order": {"agree": 2, "disagree": 0, "too_close_to_tell": 1}, "mean_difference": -6.8, "mean_absolute_difference_as_percent_of_the_mean_size": 10.4, "mean_absolute_difference_in_changes_between_members_as_percent_of_their_mean_size": 34.9}}}, {"quantity": "the gap, in eV", "methods_and_checks": ["DFT in VASP at 0 K, in small ordered cells, from structures that the learned potential PET-MAD proposed. Each functional has its own relaxations, but for the hybrids and any G₀W₀, which are on the r²SCAN+rVV10 structures. Of the checks against measurements that bear on such cells, HSE06 passed 1 and missed none, as the members' records say. A doped cell is one arrangement in one shape of cell, either of which can decide the sign of a change."], "members": [{"member": "Ba", "note": "As the cell repeats, its added Ba atoms form endless sheets of sites under 4 Å apart.", "r²SCAN+rVV10": 2.38, "PBEsol": 1.94, "LDA": 1.9, "HSE06": 3.5, "dielectric-dependent hybrid": 3.72}, {"member": "Ca", "note": "As the cell repeats, its added Ca atoms form endless sheets of sites under 4 Å apart.", "r²SCAN+rVV10": 2.49, "PBEsol": 2.11, "LDA": 2.09, "HSE06": 3.62, "dielectric-dependent hybrid": 3.88}, {"member": "Pb", "note": "As the cell repeats, its added Pb atoms form endless sheets of sites under 4 Å apart.", "r²SCAN+rVV10": 2.54, "PBEsol": 2.16, "LDA": 1.97, "HSE06": 3.51, "dielectric-dependent hybrid": 3.54}], "agreement": {"margin": 0.02, "all methods": {"on_each_member's_sign": {"agree": 3, "disagree": 0}, "on_each_pair's_order": {"agree": 1, "disagree": 2}}, "PBEsol against r²SCAN+rVV10": {"on_each_member's_sign": {"agree": 3, "disagree": 0}, "on_each_pair's_order": {"agree": 3, "disagree": 0}, "mean_difference": -0.4, "mean_absolute_difference_as_percent_of_the_mean_size": 16.2, "mean_absolute_difference_in_changes_between_members_as_percent_of_their_mean_size": 37.5}, "LDA against r²SCAN+rVV10": {"on_each_member's_sign": {"agree": 3, "disagree": 0}, "on_each_pair's_order": {"agree": 2, "disagree": 1}, "mean_difference": -0.483, "mean_absolute_difference_as_percent_of_the_mean_size": 19.6, "mean_absolute_difference_in_changes_between_members_as_percent_of_their_mean_size": 106.2}, "HSE06 against r²SCAN+rVV10": {"on_each_member's_sign": {"agree": 3, "disagree": 0}, "on_each_pair's_order": {"agree": 1, "disagree": 1, "too_close_to_tell": 1}, "mean_difference": 1.07, "mean_absolute_difference_as_percent_of_the_mean_size": 43.5, "mean_absolute_difference_in_changes_between_members_as_percent_of_their_mean_size": 100.0}, "dielectric-dependent hybrid against r²SCAN+rVV10": {"on_each_member's_sign": {"agree": 3, "disagree": 0}, "on_each_pair's_order": {"agree": 1, "disagree": 2}, "mean_difference": 1.24, "mean_absolute_difference_as_percent_of_the_mean_size": 50.3, "mean_absolute_difference_in_changes_between_members_as_percent_of_their_mean_size": 243.7}}}]}